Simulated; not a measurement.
{"formula": "Rh4AgZnGa2", "space_group": "P4/mmm", "property": "orbital make-up of the electronic states", "method": {"name": "r²SCAN, with Löwdin's projections of the states", "program": "our DFT code", "known_error": "In our tests on 61 crystals, our DFT code and VASP agreed within 0.05 eV on a centre and 1 point on a share nine times in ten, but another choice of orbitals often changes a share by 10 to 60% of itself, and typically moves a centre by 0.1 eV, or by 0.3 for an early metal's d and 0.7 for a metal's p."}, "notes": ["Our DFT code projects the states on free atoms' orbitals, made orthogonal by Löwdin's method, and our own script averages over energy, so counts and shares are approximate.", "A shell's centre is the mean energy of the middle 80% of its filled states, over all its element's atoms, and its marks are the means around their 10% and 90% points. Its count includes its share of the bonds, so a formally empty shell has one too.", "In our tests against measurement (in arXiv:1505.05245 and arXiv:2007.11150), r²SCAN put the d states of Zn and Cd 1.6 to 3.2 eV too high.", "Energies are from the Fermi level, and states are counted down to −12 eV, or −17 for Zn 3d, Ga 4s and Ga 4p. A shell may have gaps between its marks, so its centre is a mean and needn't be a level. Weight in a distant band can pull a mark far out, and the centre too.", "Densities of states are of both spins, and are converged to about 5%, except beside narrow peaks and in dips. Those at the Fermi level are averaged over about 0.1 eV, so beside a steep edge they take in its tail.", "The rest of the states lies in shells that aren't named, such as most elements' outer s, or in no orbital, as between the atoms. Most metals' empty p shells aren't projected on, so their neighbours' counts and shares take in part of that weight."], "structure": {"cell": {"a": 4.265, "c": 6.136}, "sites": [["Rh", "4i", 0, 0.5, 0.2621], ["Ag", "1a", 0, 0, 0], ["Zn", "1d", 0.5, 0.5, 0.5], ["Ga", "1b", 0, 0, 0.5], ["Ga", "1c", 0.5, 0.5, 0]], "relaxed_in": "r²SCAN", "starting_structure": "a calculated one from the Open Quantum Materials Database"}, "values": {"filled_shells": {"Rh 4d": {"electrons_per_atom": 8.5, "centre_eV": -2.13, "lower_mark_eV": -4.8, "upper_mark_eV": -0.6}, "Ag 4d": {"electrons_per_atom": 9.7, "centre_eV": -4.64, "lower_mark_eV": -5.6, "upper_mark_eV": -1.8}, "Zn 3d": {"electrons_per_atom": 10.0, "centre_eV": -6.98, "lower_mark_eV": -7.2, "upper_mark_eV": -6.0}, "Ga 4s": {"electrons_per_atom": 1.2, "centre_eV": -7.02, "lower_mark_eV": -8.6, "upper_mark_eV": -2.7}, "Ga 4p": {"electrons_per_atom": 2.2, "centre_eV": -3.7, "lower_mark_eV": -6.4, "upper_mark_eV": -1.2}}, "states_at_the_fermi_level_per_eV_per_atom": 0.51, "mean_states_per_eV_per_atom_in_ranges_from_the_fermi_level": {"−1.5 to 0 eV": 1.17, "−0.3 to 0 eV": 0.81, "0 to 0.3 eV": 0.41, "0 to 1.5 eV": 0.3}, "shares_at_the_fermi_level_percent": {"Rh 4d": 79, "Ga 4p": 7, "Ag 4d": 6, "Ga 4s": 2, "the rest": 6}, "states_at_the_fermi_level_per_eV_per_atom_of_its_element": {"Rh 4d": 0.81, "Ag 4d": 0.23, "Zn 3d": 0.016, "Ga 4s": 0.036, "Ga 4p": 0.15}}, "ground_state": {"method": "r²SCAN", "program": "our DFT code", "energy_above_hull_meV_per_atom": 112, "magnetic_order": "none"}, "notes_on_the_results": {"notes": ["Within 1.5 eV of the Fermi level the density of states, per eV and atom and averaged over about 0.1 eV, is highest (1.49) at −1.00 eV. Within 1.5 eV of the Fermi level it is lowest (0.14) at +0.65 eV."]}, "run_times": {"this_property": ["Our DFT code, r²SCAN single point with density of states (8 atoms, 384 k-points, 2,816-point k-mesh for the density of states): 20 s on 16 vCPUs (Intel Xeon)."]}}